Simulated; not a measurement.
{"formula": "VWO4", "space_group": "I4_1md", "property": "lattice thermal conductivity", "of": {"temperature_K": 300}, "method": {"name": "harmonic phonons by finite displacements in r²SCAN+U", "program": "Our DFT code for the forces and phonopy 4.13 for the interpolation, with our own scripts for the force constants and sums", "known_error": "In our tests of r²SCAN, 11 of 136 crystals with a measured structure had an imaginary mode, and in 7 crystals whose lowest mode was at 20i to 73i cm⁻¹, VASP's lay within 9 cm⁻¹ of it."}, "notes": ["Wavevectors q are in the reciprocal axes of the conventional cell.", "The values leave out spin–orbit coupling.", "The remaining notes are on the crystal's structure and ground state.", "The gap in r²SCAN+U may be too narrow, but a U on Mo or W can also open a gap in a crystal that is really a metal.", "The magnetic orders were compared without spin–orbit coupling, which is strong on W, and can change which is lowest.", "r²SCAN+U can choose the wrong magnetic order, or give one to a crystal that really has none."], "caution": "Some of these results are doubtful; see the notes after them.", "structure": {"cell": {"a": 6.457, "c": 6.288}, "sites": [["V", "4a", 0, 0, 0], ["W", "4a", 0, 0, 0.4857], ["O", "8b", 0, 0.2037, 0.7487], ["O", "8b", 0, 0.194, 0.2487]], "relaxed_in": "r²SCAN+U (U = 1 eV on V and 3 eV on W)", "starting_structure": "a calculated one from the Alexandria database"}, "values": {"conductivity_W_per_m_K": null}, "ground_state": {"method": "r²SCAN+U", "program": "our DFT code", "energy_above_hull_meV_per_atom": 22, "magnetic_order": "ferromagnetic"}, "notes_on_the_results": {"notes": ["No conductivity was calculated, since the Boltzmann equation needs every phonon to be real.", "There are imaginary modes at 3 of the 4 wavevectors that were calculated. The lowest calculated mode is 491i cm⁻¹ at the zone-boundary point q = (0, 0, 1). It has 91% of its kinetic energy on O. O moves furthest. So the crystal, as calculated, would distort at 0 K. But the noise in the force constants is put at 0.15 eV/Å², far above the usual. With a Hubbard U that can mean that the slightest shifts rearrange the electrons, so that the forces aren't proportional to them. The size of that frequency then means little.", "With a Hubbard U, so large an imaginary mode, beside unusually noisy force constants, may mean that the electrons' calculated state is itself unstable, or nearly so, to an order of charges or orbitals that its cell or symmetry leaves out. It then doesn't show that the real crystal distorts. So none of its frequencies counts as a value.", "The remaining notes are on the crystal's structure and ground state.", "The crystal lies 22 meV per atom above another structure of this formula, one built by analogy with a form of CrWO₄, in space group Cmmm.", "The gap depends on the magnetic order: on the k-points of the final runs in r²SCAN+U, an order with opposed spins at +3.9 meV per V or W atom has a gap about 0.5 eV wider than the given order's."]}, "run_times": {"this_property": ["Our DFT code, r²SCAN+U single point (12 atoms, 8×8×8 k-mesh, spin-polarised): 48 s on 4 vCPUs (AMD EPYC).", "Our DFT code, r²SCAN+U single point, 49 runs (spin-polarised): from 62 s (12 atoms, 8×8×8 k-mesh) to 4.5 min (24 atoms, 256 k-points) on 16 vCPUs (AMD EPYC), summing to 2.3 h.", "Our DFT code, PBEsol+U single point, 6 runs (12 atoms, spin-polarised): from 6 s (45 k-points, light settings) to 22 s (360 k-points) on 4 vCPUs (AMD EPYC), summing to 73 s.", "Our DFT code, PBEsol+U search for the lowest filling of the orbitals, 2 runs (12 atoms, 3×3×3 k-mesh, spin-polarised, light settings): 5 to 55 s each on 4 vCPUs (AMD EPYC).", "Our DFT code, PBEsol+U relaxation (12 atoms, 192 k-points, spin-polarised, 6 steps): 28 s on 4 vCPUs (AMD EPYC).", "Our DFT code, PBEsol+U single point with band energies (12 atoms, 7×7×7 k-mesh, bands at 97 k-points, spin-polarised): 17 s on 16 vCPUs (AMD EPYC).", "Our DFT code, PBEsol+U single point with band energies (12 atoms, 7×7×7 k-mesh, bands at 5 k-points, spin-polarised): 18 s on 4 vCPUs (AMD EPYC).", "Our DFT code, PBEsol+U DFPT permittivity and Born charges with their ground state (12 atoms, 7×7×7 k-mesh, 8×8×8 k-mesh for the field's response in a reduced basis, 10×10×10 k-mesh for the sum of the electric susceptibility, spin-polarised): 3.0 min on 16 vCPUs (AMD EPYC).", "phonopy, phonon spectrum and thermal properties from given force constants (12 atoms): 4 s on 4 vCPUs (AMD EPYC).", "phonopy, phonon density of states from given force constants (12 atoms): 3 s on 4 vCPUs (AMD EPYC).", "Together these used 39 vCPU-hours."]}}